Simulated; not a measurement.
{"formula": "NbSe2Br2", "space_group": "P-1", "property": "band gap", "method": {"name": "HSE06, without phonons or spin–orbit coupling, but for the values that name the coupling", "program": "dft", "known_error": "We have no test on such crystals, and in our tests on other compounds of early transition metals HSE06 was usually wider than the measured gap, mostly an edge of absorption, by 0.4 to 1.0 eV."}, "notes": ["HSE06's band edges were sought on its k-mesh, at points where the ground state's bands lie at or near their edges, and where its own levels pointed to a narrower gap. So a place that symmetry doesn't fix is usually taken from those bands, and is only rough.", "Coordinates of k are in the reciprocal axes of the conventional cell."], "structure": {"cell": {"a": 6.684, "b": 6.734, "c": 7.418, "alpha": 67.68, "beta": 67.97, "gamma": 60.3}, "sites": [["Nb", "2i", 0.1241, 0.2495, 0.0005], ["Se", "2i", 0.079, 0.5919, 0.6727], ["Se", "2i", 0.2573, 0.4612, 0.1351], ["Br", "2i", 0.1708, 0.9787, 0.7713], ["Br", "2i", 0.4175, 0.8503, 0.2292]], "relaxed_in": "r²SCAN+rVV10", "starting_structure": "a measured one from the Crystallography Open Database"}, "values": {"band_gap_eV": 1.85, "gap_type": "indirect", "valence_top_at": "zone-boundary point k = (0, 0.5, 0.5)", "conduction_bottom_at": "near k = (0.06, 0.54, 0.27)", "least_direct_gap_eV": 1.92, "least_direct_gap_at": "near k = (0.05, 0.53, 0.46)", "band_gap_with_spin_orbit_eV": 1.85}, "ground_state": {"method": "r²SCAN+rVV10", "program": "dft", "energy_above_hull_meV_per_atom": 0, "band_gap_eV": 1.18, "magnetic_order": "none"}, "notes_on_the_results": {"notes": ["At their nearest, the two edges' k-points lie 0.25 Å⁻¹ apart.", "Spin–orbit coupling doesn't change the gap in r²SCAN on this structure, and so is taken not to change HSE06's."]}, "run_times": {"this_property": ["HSE06 single point with band energies (10 atoms, 60 k-points, bands at 9 k-points): 41 s on 16 vCPUs (AMD EPYC).", "r²SCAN single point (10 atoms, 48 k-points): 10 s on 4 vCPUs (AMD EPYC).", "r²SCAN single point (10 atoms, 168 k-points): 14 s on 16 vCPUs (AMD EPYC).", "r²SCAN single point with band energies (10 atoms, 48 k-points, bands at 156 k-points): 11 s on 16 vCPUs (AMD EPYC).", "r²SCAN single point with band energies, 3 runs (10 atoms, 48 k-points): from 17 s (bands at 30 k-points) to 19 s (bands at 45 k-points) on 4 vCPUs (AMD EPYC), summing to 55 s.", "r²SCAN+SOC single point with band energies (10 atoms, 48 k-points, with a search for the band edges over many further k-points): 20 s on 16 vCPUs (AMD EPYC).", "Together these used 27 vCPU-minutes.", "Of these, the runs added for a study of the band edges with spin–orbit coupling (methods run: r²SCAN, r²SCAN+SOC) used 16 vCPU-minutes.", "A calculation may also rest on runs that weren't added for it."]}}